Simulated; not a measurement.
{"formula": "CaNiSi2O6", "space_group": "C2/c", "property": "Bader charges", "method": {"name": "r²SCAN+U (U = 2.4 eV on Ni), with Bader's analysis of the density", "program": "our DFT code", "known_error": "In our tests on over 100 crystals, our DFT code's and VASP's mean charges of an element differed by 0.01 e in the median, and by about 0.3 e at most, in perchlorates, where our DFT code's match a calculation with all the electrons."}, "notes": ["Sites are numbered by element in the order of the structure's list, and are given only where an element's atoms differ by 0.05 e or more.", "A Bader charge is not an oxidation state: in a salt it's usually smaller, and in an alloy it also counts how the atoms share the space.", "Our own script averages the atoms' charges, and gives any maximum of the density on a bond between two like atoms of a non-metal or metalloid to those atoms.", "The remaining notes are on the crystal's structure and ground state.", "In our tests on oxides of divalent Mn or Ni, the gap in r²SCAN with a U was mostly too narrow, by up to 1.8 eV.", "r²SCAN+U can choose the wrong magnetic order, or give one to a crystal that really has none."], "values": {"mean_charges_e": {"Ca": 1.64, "Ni": 1.4, "Si": 3.32, "O": -1.61}, "charges_of_unlike_sites_e": {"O1": -1.55, "O2": -1.59, "O3": -1.7}, "mean_basin_volumes_Å3": {"Ca": 11.6, "Ni": 8.7, "Si": 2.8, "O": 13.9}}, "structure": {"cell": {"a": 9.764, "b": 8.89, "c": 5.24, "beta": 105.92}, "sites": [["Ca", "4e", 0, 0.2024, 0.25], ["Ni", "4e", 0, 0.5908, 0.25], ["Si", "8f", 0.2128, 0.0931, 0.7719], ["O", "8f", 0.1161, 0.413, 0.143], ["O", "8f", 0.1396, 0.2511, 0.6799], ["O", "8f", 0.1486, 0.0187, 0.0067]], "relaxed_in": "r²SCAN+U (U = 2.4 eV on Ni)", "starting_structure": "a measured one from the Crystallography Open Database"}, "ground_state": {"method": "r²SCAN+U", "program": "our DFT code", "energy_above_hull_meV_per_atom": 0, "magnetic_order": "antiferromagnetic"}, "run_times": {"this_property": ["Our DFT code, r²SCAN+U single point with Bader charges (40 atoms, 84 k-points, spin-polarised): 39 s on 16 vCPUs (AMD EPYC)."]}}